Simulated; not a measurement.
{"formula": "Ta2ReBe2", "space_group": "P4/mbm", "property": "relaxed structure and formation energy", "method": {"name": "r²SCAN", "program": "dft", "known_error": "On alloys and other crystals with few anions or none in our tests, it missed measured formation enthalpies by 0.05 eV per atom and volumes by 1.5% on average. Its competing phases and elements may have used any of our builds. Put on one zero, their energies agreed within 0.13 meV per atom in nine of ten, but about one magnetic run in fifty ended in another state."}, "notes": ["A learned potential took the relaxation's first steps, and DFT finished it. No distortion of lower symmetry was looked for, except any that an order of spins or orbitals brings, so the crystal may be unstable against one.", "The values with spin–orbit coupling rest on a further run, with no atom moved. All the others leave it out.", "The hull is built from a list of measured and predicted phases of these elements, in the same method. Most of those were relaxed by a learned potential and then loosely by DFT, which in a few left the potential's cell as it was.", "In our tests the cohesive energies of 22 transition metals missed by 0.4 eV per atom on average, and a compound carries its elements' errors in proportion.", "The states at the Fermi level are averaged over about 0.1 eV.", "The formation energy is relative to bcc Ta, hcp Re and hcp Be.", "Our list of phases has no other structure of this formula, so none was compared."], "structure": {"cell": {"a": 6.305, "c": 3.276}, "sites": [["Ta", "4g", 0.1782, 0.6782, 0], ["Re", "2b", 0, 0, 0.5], ["Be", "4h", 0.3819, 0.8819, 0.5]], "relaxed_in": "r²SCAN", "before_relaxation": {"source": "a calculated one from the Open Quantum Materials Database", "space_group": "P4/mbm", "cell": {"a": 6.326, "c": 3.288}, "sites": [["Ta", "4g", 0.178, 0.678, 0], ["Re", "2b", 0, 0, 0.5], ["Be", "4h", 0.3819, 0.8819, 0.5]]}}, "values": {"formation_energy_eV_per_atom": -0.454, "energy_above_hull_meV_per_atom": 0, "cohesive_energy_eV_per_atom": 6.66, "band_gap_eV": 0.0, "states_at_fermi_level_per_eV_per_atom": 0.29, "unenhanced_sommerfeld_coefficient_mJ_per_K2_per_mol_of_atoms": 0.68, "density_g_per_cm3": 14.44, "volume_Å3_per_atom": 13.02, "magnetic_order": "none", "formation_energy_with_spin_orbit_eV_per_atom": -0.459, "band_gap_with_spin_orbit_eV": 0.0, "states_at_fermi_level_with_spin_orbit_per_eV_per_atom": 0.29, "dimensions_of_bonding": 3, "is_polar": false, "nearest_neighbours_Å": {"Be–Be": 2.11, "Ta–Be": 2.45, "Re–Be": 2.52}, "neighbours": {"Ta": "6 Be (2 at 2.45 and 4 at 2.51 Å), 4 Re at 2.84 Å and 7 Ta (1 at 3.18 and 6 at 3.28 Å)", "Re": "4 Be at 2.52 Å, 8 Ta at 2.84 Å and 2 Re at 3.28 Å", "Be": "1 Be at 2.11 Å, 6 Ta (2 at 2.45 and 4 at 2.51 Å) and 2 Re at 2.52 Å"}, "lowest_mixture_of_other_formulas": [{"formula": "TaReBe4", "space_group": "F-43m", "share_of_atoms": 0.533, "formation_energy_eV_per_atom": -0.469, "structure_is_from": "Alexandria"}, {"formula": "Ta2Re", "space_group": "I4/mmm", "share_of_atoms": 0.333, "formation_energy_eV_per_atom": -0.409, "structure_is_from": "Alexandria"}, {"formula": "Ta2Be", "space_group": "I4/mcm", "share_of_atoms": 0.133, "formation_energy_eV_per_atom": -0.187, "structure_is_from": "the Materials Project"}], "energy_above_that_mixture_meV_per_atom": -43}, "notes_on_the_results": {"notes": ["The relaxed crystal is itself among the listed phases, one from OQMD.", "No lower state came from starting with parallel spins.", "Its electrons could fill whole bands, but these overlap the next by at least 1.63 eV."]}, "run_times": {"relaxation_and_ground_state": ["The learned potential PET-MAD, first guess at the structure, which DFT may not use (10 atoms): 14 s on 4 vCPUs (AMD EPYC).", "r²SCAN single point, 5 runs (10 atoms): from 8 s (72 k-points, spin-polarised) to 14 s (224 k-points, spin-polarised, light settings) on 4 vCPUs (Intel Xeon), summing to 51 s.", "r²SCAN relaxation (10 atoms, 300 k-points, 6 steps): 15 s on 4 vCPUs (Intel Xeon).", "r²SCAN single point with band energies (10 atoms, 350 k-points, bands at 183 k-points): 7 s on 16 vCPUs (Intel Xeon).", "r²SCAN single point with density of states (10 atoms, 225 k-points, 1,800-point k-mesh for the density of states): 11 s on 4 vCPUs (Intel Xeon).", "r²SCAN+SOC single point with density of states (10 atoms, 225 k-points, 1,800-point k-mesh for the density of states): 19 s on 16 vCPUs (Intel Xeon).", "Together these used 13 vCPU-minutes."]}}